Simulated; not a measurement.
{"formula": "ZnScVO4", "space_group": "C2/m", "property": "band gap", "method": {"name": "HSE06, without phonons or spin–orbit coupling", "program": "dft", "known_error": "In our tests on seven magnetic oxides of Ti or V, HSE06's gap was 0.9 to 2.2 eV wider than the measured one."}, "notes": ["Whether the gap is direct is judged in the zone of the magnetic cell, which is twice as large as the crystal's primitive cell and folds its bands.", "Excitations within a partly filled d shell can absorb light far below this gap.", "The remaining notes are on the crystal's structure and ground state.", "r²SCAN+U can choose the wrong magnetic order, or give one to a crystal that really has none.", "With a U, an order of the d orbitals can distort a crystal far more than it really does."], "values": {"band_gap_eV": 2.61, "gap_type": "indirect", "least_direct_gap_eV": 2.88, "sizes_of_the_largest_moments_within_atomic_spheres_μB": {"V": 1.52}}, "structure": {"cell": {"a": 10.495, "b": 5.975, "c": 6.16, "beta": 125.52}, "sites": [["Zn", "4i", 0.3753, 0, 0.6229], ["Sc", "2a", 0, 0, 0], ["Sc", "2c", 0, 0, 0.5], ["V", "4e", 0.25, 0.25, 0], ["O", "4i", 0.2441, 0, 0.2268], ["O", "4i", 0.2455, 0, 0.7694], ["O", "8j", 0.0157, 0.2362, 0.7647]], "relaxed_in": "r²SCAN+U (U = 1 eV on V)", "starting_structure": "a calculated one from the Alexandria database"}, "ground_state": {"method": "r²SCAN+U", "program": "dft", "energy_above_hull_meV_per_atom": 30, "band_gap_eV": 1.2, "magnetic_order": "antiferromagnetic"}, "notes_on_the_results": {"notes": ["The remaining notes are on the crystal's structure and ground state.", "The crystal's structure is within 0.1 Å of space group Imma.", "The crystal's relaxation began in space group Imma with 14 atoms in the primitive cell, and didn't keep that symmetry."]}, "run_times": {"this_property": ["HSE06 single point with band energies (28 atoms, 24 k-points, bands at 4 k-points, spin-polarised): 2.8 min on 16 vCPUs (AMD EPYC)."]}}